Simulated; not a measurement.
{"step": "Ti(NH3)I2* → Ti(NH2)(HI)I*", "face": "TiN(100)", "about": "Part of a network of reactions for the thermal atomic layer deposition of TiN on itself. The slab was cut from the crystal at rev-vdW-DF2's lattice (a = 4.230 Å), and is 6.4 Å thick, with its lowest 50% of atoms held and N and Ti outermost. In rev-vdW-DF2 it had the lowest surface energy of 6 endings with the film's own formula, of 6 low-index faces that aren't polar, each in its smallest cell. In rev-vdW-DF2's tests of this slab with Cl, CO and an adatom, a finer k-mesh than the energies' moved an energy of adsorption by up to 0.03 eV (1.4%), a wider cell (where the site was the same) by 0.010 eV (0.5%), and more held layers by 0.12 eV (6.2%), where the percentages are of those energies' mean size. Its low work function can bring the program's warning of density in the vacuum, but 7.5 Å more vacuum moved the energies of NH₃, NH₂ and Br by under 0.001 eV (0.1% of their binding). Vibrations are taken on a rigid slab, so by the reduced mass the stretch of a bond to one of its N, other than H's, can be a quarter or more too low.", "method": "Plane-wave PAW DFT in our DFT code. rev-vdW-DF2 made the structures and vibrations, from starts that learned potentials proposed, and r²SCAN+rVV10, optB88-vdW and RPBE are single points on those structures. optB88-vdW is close kin to rev-vdW-DF2, so their agreement shows little, and RPBE has no dispersion, so it binds large fragments too weakly. A star marks what is adsorbed. Each fragment is alone in its cell on a clean face, where a film that grows is crowded and rough. Energies are electronic, with no zero-point energy unless they say so. The slab is Ti48N48, with its lowest 48 atoms held, in a cell of 1.07 nm² by 25 Å, with a dipole correction. Its k-mesh is 2×2 shifted for structures and 3×3 for energies, which are extrapolated from a Gaussian smearing of 0.2 eV. Each energy had a search for lower electronic states. rev-vdW-DF2's also tested for a magnet, and the other methods have spin only where it found one. Wavenumbers are with the slab held still, so by the reduced mass the stretch of a bond to one of its atoms is too low, by up to about half where that atom is much the lighter. Reactants and products are each at their lowest found, and apart, from runs that aren't among those timed here. Atoms count as bonded within 1.22 times the sum of their covalent radii plus 0.1 Å, and hollows of different stacking aren't told apart.", "search": "The learned potential PET-MAD began 36 scans and 80 guesses with the bonds half made, and refined the lowest. Another learned potential climbed from 32 copies of the lowest tops. DFT tried 1 of the lowest paths, and a lower one may exist. Moves between sites and conformers are taken to be faster than the step. One calculator jumped between all these structures, which is the likely cause of any warning on its trajectory's energy.", "known_errors": ["Against 15 barriers of small molecules on Ru, Rh, Ir and NiAl, derived from measurements (three are those of functionals that match molecular beams, one of them RPBE), the mean absolute error was 0.41 eV (46% of the mean size) in rev-vdW-DF2, 0.50 (55%) in r²SCAN+rVV10, 0.35 (39%) in optB88-vdW and 0.16 (18%) in RPBE. On average rev-vdW-DF2 put the 7 from the gas 0.56 eV (77%) too low, the 5 splittings on the surface 0.29 eV (31%) too low and the 3 recombinations 0.28 eV (22%) too high. In rev-vdW-DF2, 29 differences between them of over 0.2 eV (0.87 on average) were 58% off, and 86% had the right sign. So rev-vdW-DF2 missed our pass mark (0.2 eV and 25%, with differences under 50% off and 85% right in sign). RPBE met it. Trends between faces are barely tested. No measured case had a halogen, a precursor or a large ligand, or was on Mo or a silicide.", "In all 26 whole reactions that were checked against tabulated enthalpies (of metal halides, carbonyls and RuO₄), all four methods put the way from the gaseous precursor to the film too far uphill, by a mean 1.6 to 1.9 eV a molecule (47% to 57% of the mean size). Their spread doesn't show this error, and how it's shared among the steps is unknown.", "A random 162 steps were searched again on PET-MAD alone, about three times as hard and from another seed. In rev-vdW-DF2 its top was over 0.1 eV lower (about 14% of a typical barrier) in 24, and that much higher in 11. Only 10 of the lower ones were converged saddles that lead to the products, and those were at most 0.5 eV lower.", "As a test of the program alone, VASP made r²SCAN+rVV10 single points on the same structures for 1099 steps of smaller fragments without spin. Its barriers differed from our DFT code's by a mean 0.004 eV (0.6% of their mean size), and by at most 0.03."], "outcome": "On the lowest proposed path DFT couldn't converge this step's saddle, so the barrier is only an estimate, which may be too high or too low. The top is no stationary point: DFT relaxed it with its reacting coordinates held where PET-MAD's path was highest, and with springs on any other bond within the adsorbate that was about to part. Its distances from the slab were held too, as a first relaxation slid away from that point or was otherwise unsound. ", "reaction_energy_eV": {"rev-vdW-DF2": 1.14, "r²SCAN+rVV10": 1.29, "optB88-vdW": 1.13, "RPBE": 1.24, "range": "0.16 eV, 13% of their mean size (0.16 eV without RPBE)", "signs": "agree"}, "in_rev-vdW-DF2": {"apart": {"Ti(NH3)I2*": "Ti to 1 N and 4 Ti; I to 1 Ti (×2)", "Ti(NH2)(HI)I*": "Ti to 1 N and 4 Ti; I to 1 Ti; N to 1 Ti"}, "at_the_top": {"bonds_to_the_slab_Å": {"Ti1–N(s)": [1.96], "Ti1–Ti(s)": [2.83, 3.03, 3.13, 3.31], "I2–Ti(s)": [3.16], "I3–Ti(s)": [3.19], "N4–Ti(s)": [2.23]}, "own_bonds_Å": {"Ti1–I2": 2.67, "Ti1–I3": 2.66, "Ti1–N4": 1.99, "I3–H5": 1.87, "N4–H6": 1.02, "N4–H7": 1.02}, "bader_charge_e": -0.26, "bader_charges_e": {"Ti1": 1.49, "I2": -0.6, "I3": -0.32, "N4": -1.24, "H5": -0.28, "H6": 0.35, "H7": 0.35}, "work_function_eV": {"clean": 3.17, "with_it": 3.77}, "d_band_centre_of_the_bonded_atoms_when_clean_eV": 0.79, "largest_move_of_a_slab_atom_Å": 0.15}}, "notes": ["In rev-vdW-DF2, r²SCAN+rVV10, optB88-vdW the top lies below the reactants or the products, so the barrier is only the rise to the higher of those."], "run_times": ["a search for a fragment's poses with the learned potential PET-MAD (103 atoms): 371 s on 16 vCPUs (AMD EPYC).", "a search for a step's saddles with the learned potential PET-MAD (103 atoms): 1,831 s on 16 vCPUs (Intel Xeon).", "rev-vdW-DF2 search for a saddle and its ends in our DFT code, with the learned potential PET-MAD choosing the steps (103 atoms): 6,989 s on 16 vCPUs (Intel Xeon).", "rev-vdW-DF2 relaxation of a slab in our DFT code (96 atoms): 72 s on 16 vCPUs (Intel Xeon).", "rev-vdW-DF2 single point on a slab in our DFT code, with a search for lower electronic states, 3 runs (96 to 103 atoms): 53 to 393 s each on 16 vCPUs (AMD EPYC, Intel Xeon).", "r²SCAN+rVV10 single point on a slab in our DFT code, with a search for lower electronic states, 2 runs (96 to 103 atoms): 141 to 308 s each on 16 vCPUs (AMD EPYC, Intel Xeon).", "optB88-vdW single point on a slab in our DFT code, with a search for lower electronic states, 2 runs (96 to 103 atoms): 50 to 53 s each on 16 vCPUs (AMD EPYC).", "RPBE single point on a slab in our DFT code, with a search for lower electronic states, 2 runs (96 to 103 atoms): 44 to 125 s each on 16 vCPUs (AMD EPYC, Intel Xeon).", "searches for saddles and their ends with a learned potential, and not DFT (103 atoms): 23 s on one shared H100.", "rev-vdW-DF2 relaxation of a held top in our DFT code, with the learned potential PET-MAD choosing the steps (103 atoms): 422 s on 16 vCPUs (Intel Xeon).", "rev-vdW-DF2 force constants of an adsorbate by finite differences in our DFT code, 2 runs (103 atoms): 324 to 688 s each on 16 vCPUs (AMD EPYC, Intel Xeon)."]}